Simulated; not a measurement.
{"formula": "Hf2ZrAl", "space_group": "P4/mmm", "property": "electric field gradients and quadrupole couplings", "method": {"name": "r²SCAN", "program": "dft", "known_error": "In our tests on 74 crystals, 83 quadrupole couplings of various elements lay typically 10% from the measured ones, and within 25% four times in five, though small ones can be far off."}, "notes": ["The gradients are for atoms at rest. Vzz is the tensor's principal value of largest size. A coupling is the size of eQVzz/h, for the isotope's tabulated quadrupole moment Q (Stone, IAEA, INDC(NDS)-0833, 2021).", "Spin–orbit coupling is left out, which can move the gradients at and beside Hf. In our tests it moved some heavy elements' by next to nothing, and Bi's in Bi₂Se₃ by over half."], "caution": "Some of these results are doubtful; see the notes after them.", "structure": {"cell": {"a": 4.339, "c": 4.342}, "sites": [["Hf", "2e", 0, 0.5, 0.5], ["Zr", "1a", 0, 0, 0], ["Al", "1c", 0.5, 0.5, 0]], "relaxed_in": "r²SCAN", "starting_structure": "a calculated one from the Alexandria database"}, "values": {"sites": {"Hf": {"Vzz_1e21_V_per_m2": -5.42, "asymmetry": 0.16, "isotope": "177Hf", "quadrupole_coupling_size_MHz": 441, "highest_NQR_line_MHz": 94.3}, "Zr": {"Vzz_1e21_V_per_m2": -0.84, "asymmetry": 0.0, "isotope": "91Zr", "quadrupole_coupling_size_MHz": 3.59, "highest_NQR_line_MHz": 1.08}, "Al": {"Vzz_1e21_V_per_m2": 0.16, "asymmetry": 0.0, "Vzz_axis": "along c", "isotope": "27Al", "quadrupole_coupling_size_MHz": 0.572, "highest_NQR_line_MHz": 0.172}}}, "ground_state": {"method": "r²SCAN", "program": "dft", "energy_above_hull_meV_per_atom": 31, "magnetic_order": "none"}, "notes_on_the_results": {"notes": ["By Löwdin's projections, Al's p orbital along the axis of Vzz holds 0.85 electrons, and the two across it 0.85 each on average. These counts move charge from anions to cations, so they compare only between sites with like neighbours, and to about 0.03 electron. In our tests an imbalance of under 0.2 electron followed the gradient poorly.", "At Hf and Zr, a coarser mesh of k-points may change the gradient by up to a quarter, or by 0.04 × 10²¹ V/m² where it is small."]}, "run_times": {"this_property": ["r²SCAN single point with electric field gradients (4 atoms, 11,664 k-points): 16 s on 16 vCPUs (AMD EPYC).", "r²SCAN single point with electric field gradients (4 atoms, 4,704 k-points): 24 s on 4 vCPUs (AMD EPYC).", "r²SCAN single point (4 atoms, 2,592 k-points): 22 s on 4 vCPUs (AMD EPYC).", "Together these used 7.3 vCPU-minutes."]}}